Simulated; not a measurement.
{"formula": "Y2Te", "space_group": "Pnma", "property": "band gap", "method": {"name": "HSE06, without phonons or spin–orbit coupling", "program": "dft", "known_error": "In our tests HSE06 closed several narrow gaps, of up to 0.3 eV, and an optical one of 0.75 eV. A zero can also be false where the real crystal has a lower symmetry."}, "notes": ["The calculation keeps the crystal's symmetry, so it could miss a gap that needs orbitals or charges to order, or atoms to pair."], "caution": "Some of these results are doubtful; see the notes after them.", "values": {"band_gap_eV": 0.0}, "structure": {"cell": {"a": 8.229, "b": 3.963, "c": 10.566}, "sites": [["Y", "4c", 0.0046, 0.25, 0.1641], ["Y", "4c", 0.3408, 0.25, 0.9451], ["Te", "4c", 0.1975, 0.25, 0.6701]], "relaxed_in": "r²SCAN+rVV10", "starting_structure": "a calculated one from the Alexandria database"}, "ground_state": {"method": "r²SCAN+rVV10", "program": "dft", "energy_above_hull_meV_per_atom": 48, "band_gap_eV": 0.0, "band_gap_with_spin_orbit_eV": 0.0, "magnetic_order": "ferromagnetic", "kind_of_order_is_decided_in_this_method": false}, "notes_on_the_results": {"notes": ["HSE06 loses the moments that r²SCAN+rVV10 has, so its result is for a state without any.", "The remaining notes are on the crystal's structure and ground state.", "Another structure of this formula, one built by analogy with a form of Dy₂Te, in space group Pnma too but with its atoms arranged differently, lies 47 meV per atom below the crystal.", "The magnetic order is undecided, since the lowest states are too close to rank with confidence. DFT often gives a metal weak moments that the real one lacks, so this one's may not be real."]}, "run_times": {"this_property": ["HSE06 single point with band energies (12 atoms, 48 k-points, bands at 8 k-points, spin-polarised): 2.7 min on 16 vCPUs (AMD EPYC)."]}}